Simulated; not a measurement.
{"formula": "La2PtGa3", "space_group": "Pmm2", "property": "Bader charges", "method": {"name": "r²SCAN, with Bader's analysis of the density", "program": "our DFT code", "known_error": "In our tests on over 100 crystals, our DFT code's and VASP's mean charges of an element differed by 0.01 e in the median, and by about 0.3 e at most, in perchlorates, where our DFT code's match a calculation with all the electrons."}, "notes": ["Sites are numbered by element in the order of the structure's list, and are given only where an element's atoms differ by 0.05 e or more.", "A Bader charge is not an oxidation state: in a salt it's usually smaller, and in an alloy it also counts how the atoms share the space.", "Our own script averages the atoms' charges, and gives any maximum of the density on a bond between two like atoms of a non-metal or metalloid to those atoms.", "Electrons between the atoms, as in an electride, count as an atom's unless the density has a maximum there.", "The values leave out spin–orbit coupling."], "values": {"mean_charges_e": {"La": 1.55, "Pt": -1.49, "Ga": -0.54}, "charges_of_unlike_sites_e": {"La1": 1.5, "La2": 1.59, "Ga1": -0.52, "Ga2": -0.34, "Ga3": -0.75}, "mean_basin_volumes_Å3": {"La": 23.0, "Pt": 28.2, "Ga": 22.3}}, "structure": {"cell": {"a": 4.259, "b": 4.305, "c": 7.698}, "sites": [["La", "1a", 0, 0, 0], ["La", "1b", 0, 0.5, 0.4833], ["Pt", "1c", 0.5, 0, 0.3289], ["Ga", "1c", 0.5, 0, 0.6607], ["Ga", "1d", 0.5, 0.5, 0.1529], ["Ga", "1d", 0.5, 0.5, 0.8266]], "relaxed_in": "r²SCAN", "starting_structure": "a calculated one from the Alexandria database"}, "ground_state": {"method": "r²SCAN", "program": "our DFT code", "energy_above_hull_meV_per_atom": 43, "magnetic_order": "none"}, "run_times": {"this_property": ["Our DFT code, r²SCAN single point with Bader charges (6 atoms, 630 k-points): 46 s on 4 vCPUs (AMD EPYC)."]}}